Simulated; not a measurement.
{"formula": "ZrTiN2", "space_group": "P4/mmm", "property": "dilute substitutional solute", "of": {"solute": "O", "on_the_site_of": "N"}, "method": {"name": "r²SCAN supercell, relaxed in a fixed cell and corrected for its strain", "program": "dft", "known_error": "In pure non-magnetic metals, plain r²SCAN missed 22 measured heats of solution by 0.13 eV on average and up to 0.5, 32 changes of volume by 0.6 Å³ and up to 3.8, with transition metals' the worst, and 18 bindings with a vacancy by 0.07 eV and up to 0.2, and all three heats at saturation were 0.3 to 0.7 eV too high; no compound was checked."}, "notes": ["One atom of O took the place of one of N in a supercell of 68 atoms that repeats every 9.4 Å, and the atoms were relaxed in the fixed cell. Each of two unlike sites was calculated.", "No site between the atoms was calculated. Each relaxation kept its starting symmetry, so a lower form with less would have been missed. Zero-point motion and the entropy of vibrations are left out.", "An element's sites are numbered in the order in which the structure lists them."], "caution": "The crystal's structure or ground state is in some doubt; see the notes after the results.", "structure": {"cell": {"a": 3.141, "c": 4.427}, "sites": [["Zr", "1a", 0, 0, 0], ["Ti", "1d", 0.5, 0.5, 0.5], ["N", "1b", 0, 0, 0.5], ["N", "1c", 0.5, 0.5, 0]], "relaxed_in": "r²SCAN", "starting_structure": "an ordered model of a disordered alloy, made by putting other elements into a structure from the Materials Project or the Crystallography Open Database and relaxing it with the learned potential PET-OMat"}, "values": {"replaces": "N", "site": ["N", "1b", 0, 0, 0.5], "heat_of_solution_from_its_element_eV": -4.8, "chemical_potential_of_the_replaced_atom_for_that_heat_from_its_element_eV": -2.92, "heat_of_solution_at_saturation_eV": 0.32, "change_of_volume_Å3_per_solute_atom": 1.4}, "ground_state": {"method": "r²SCAN", "program": "dft", "energy_above_hull_meV_per_atom": 87, "magnetic_order": "none"}, "notes_on_the_results": {"notes": ["Its heat of solution on N1 is −4.80 eV, counted from O₂ molecules, so dissolving it gives off heat. That is for the growth of the host that favours the solute most, with a chemical potential, counted from the element at 0 K, of −2.92 eV for N, in equilibrium with solid ZrN from our own calculations and solid Ti₆N₅ from Alexandria. It would be −4.52 eV on N2. At saturation the heat on N1 is 0.32 eV, with chemical potentials, counted from the elements at 0 K, of −5.12 eV for O and −2.92 eV for N, in equilibrium with solid ZrN from our own calculations, solid Ti₆N₅ from Alexandria and solid ZrO₂ from the Materials Project. That heat depends on how stable solid ZrN and solid Ti₆N₅ really are, for which only a predicted structure was used. The higher that is, the less dissolves there. The other elements' sites weren't calculated, and may be cheaper. The host lies 87 meV per atom above its competing phases, which set the chemical potentials. Its own atoms' are on average that much higher, and one element's may be several times that, which would shift the heats.", "Relaxing moves the nearest atoms: 2 Zr by 0.04 Å outwards on average; 4 Ti by 0.17 Å outwards on average. By the cell's stress and the host's bulk modulus, each atom of O would swell the crystal by 1.4 Å³, or 13% of a mean atom's volume. No moment was put on the solute.", "The remaining notes are on the crystal's structure and ground state.", "Another structure of this formula, one from the Materials Project in space group R-3m, lies 27 meV per atom below the crystal."]}, "run_times": {"this_property": ["Choice of a supercell: 3 s on 16 vCPUs (AMD EPYC).", "r²SCAN single point, 7 runs: from 17 s (4 atoms, 3,570 k-points) to 3.2 min (68 atoms, 210 k-points) on 16 vCPUs (AMD EPYC), summing to 9.8 min.", "r²SCAN relaxation in a fixed cell, 4 runs (68 atoms, 3×3×3 k-mesh): from 35 s (4 steps) to 51 s (8 steps) on 16 vCPUs (AMD EPYC), summing to 2.8 min.", "Together these used 3.4 vCPU-hours.", "Its runs, timed or not, include those on the perfect crystal, but not any shared ones behind its elements' energies and its competing phases."]}}